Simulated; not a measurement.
{"formula": "ZnS", "space_group": "P6_3mc", "property": "point defect", "of": {"defect": "P on S's site", "site": ["S", "2b", "1/3", "2/3", 0.2916]}, "method": {"name": "HSE06 supercell at one k-point, with the atoms relaxed from where r²SCAN left them after a search in PBEsol, and corrected for its size, with r²SCAN's changes of energy in a larger supercell of 192 atoms", "program": "VASP 6.6.1, with our DFT code for the band gap and the permittivities, and pydefect 0.10.1 for the correction", "known_error": "Only two deep acceptors' levels were checked, which were 0.06 and 0.13 eV deeper than measured; it binds localised holes less deeply than our study in r²SCAN, by up to 2 eV in the widest gaps; those tests had no larger supercell and no relaxation in the hybrid."}, "notes": ["Only the nearest neighbours are listed, so longer bonds may be left out. An element's sites are numbered in the order in which the structure lists them.", "The remaining notes are on the crystal's structure and ground state.", "The gap in r²SCAN is typically 20 to 30% too narrow, by our tests."], "caution": "Some of these results are doubtful; see the notes after them.", "values": {"host_band_gap_eV": 3.39, "stable_charges": [2, 1, 0, -1], "further_charges_may_be_stable": true, "transition_levels": [{"charges": "+2/+1", "above_valence_band_eV": 0.03, "below_conduction_band_eV": 3.36}, {"charges": "+1/0", "above_valence_band_eV": 0.55, "below_conduction_band_eV": 2.84}, {"charges": "0/-1", "above_valence_band_eV": 0.86, "below_conduction_band_eV": 2.53}], "capture_of_a_carrier": {"charge_before": 0, "captures": "electron", "zero_phonon_line_eV": 2.53, "relaxation_energy_eV": 0.48, "mean_phonon_energy_meV": 33, "huang_rhys_factor": 14.3, "classical_barrier_to_nonradiative_capture_eV": 2.2, "emission_peak_if_radiative_eV": 2.05, "emission_width_at_300_K_eV": 0.39}}, "measured": ["Measured on ZnS (phase not stated): defect level above the valence band 550 meV (for P, acceptor).", "Measured on ZnS (phase not stated): defect level above the valence band 550 meV, or 0.55 eV (for P, acceptor)."], "structure": {"cell": {"a": 3.81, "c": 18.689}, "sites": [["Zn", "2a", 0, 0, 0], ["Zn", "2b", "1/3", "2/3", 0.1668], ["Zn", "2b", "1/3", "2/3", 0.8332], ["S", "2a", 0, 0, 0.1251], ["S", "2b", "1/3", "2/3", 0.2916], ["S", "2b", "1/3", "2/3", 0.9581]], "relaxed_in": "r²SCAN", "starting_structure": "a calculated one from the Materials Project"}, "ground_state": {"method": "r²SCAN", "program": "our DFT code", "energy_above_hull_meV_per_atom": 0, "magnetic_order": "none"}, "notes_on_the_results": {"notes": ["Charges from +3 to −1 were calculated, in a supercell of 84 atoms whose images lie 10.1 Å apart. There, at one mean-value k-point, away from Γ, VASP relaxed 68 defect structures with PBEsol, and then, with r²SCAN, the best at each charge that the defect held. A relaxation stops, often at its first step in the second functional, once it is predicted to gain under 4 meV more in the first or 8 meV in the second, and that gain is counted. One that runs out of steps may have up to 50 meV left. The size correction (after Kumagai and Oba) uses a static permittivity of 8.4 to 8.6 by axis. Each of three sites of S had its own search through the charges. The numbers here are for the site S2, on which the defect costs least in r²SCAN, to within 0.05 eV, at a charge of 0.", "VASP then relaxed the perfect cell and six of the defect's structures in HSE06, on the same lattice. The perfect cell's atoms moved by up to 0.01 Å, which gained 0.00 eV, and the defect's structures were given the same moves beforehand. The valence-band top is the perfect cell's highest level, moved by r²SCAN's step from its k-point to the true top, and the gap of 3.4 eV is HSE06's by our DFT code.", "With r²SCAN, VASP also relaxed the states that are stable or nearly so in a larger supercell, of 192 atoms whose images lie 15.2 Å apart, and corrected them likewise. That changed their energies by +0.16 eV at +2, +0.11 eV at +1, +0.07 eV at 0 and −0.01 eV at −1. HSE06 wasn't run in that cell, and its energies at those charges are given the same changes.", "As the Fermi level rises through the gap, the defect's charge goes from +2 to +1, then 0, then −1. (+2/+1) lies 0.03 eV above the valence-band top and 3.36 eV below the conduction-band bottom. (+1/0) lies 0.55 eV above the valence-band top and 2.84 eV below the conduction-band bottom. (0/−1) lies 0.86 eV above the valence-band top and 2.53 eV below the conduction-band bottom.", "Counting from the valence-band top, the study from r²SCAN's energies, in the same gap, has (+2/+1) at 0.11 eV; (+1/0) unsettled at 0.25 eV; (0/−1) at 1.00 eV. That study's energy at a charge of 0 isn't plain r²SCAN's, whose self-interaction tends to spread a carrier. The trapped hole's energy is taken from its orbital, as calculated in the same structure without that carrier.", "At a charge of −1, it has 4 Zn at 2.27 Å, where S had 4 Zn at 2.33 Å. At a charge of 0, with one unpaired electron and 43% of the atoms' spin on one P, it has 4 Zn at 2.30 to 2.42 Å, where S had 4 Zn at 2.33 Å. At a charge of +1, it has 1 S at 2.20 Å and 3 Zn at 2.27 to 2.34 Å, where S had 4 Zn at 2.33 Å (of which 1 Zn is now 3.68 Å away), and lies 0.9 Å off the site, and one S atom has moved 0.9 Å towards the defect's site. At a charge of +2, with one unpaired electron and 49% of the atoms' spin on one P, it has 1 S at 2.12 Å and 3 Zn at 2.36 to 2.48 Å, where S had 4 Zn at 2.33 Å (of which 1 Zn is now 3.88 Å away), and lies 1.0 Å off the site, and one S atom has moved 0.9 Å towards the defect's site.", "At a charge of +3 the run of a structure that isn't among the stable ones in r²SCAN didn't finish soundly, and is left out.", "The defect's own relaxation in HSE06 gained 0.10 eV at +2, 0.03 eV at +1, 0.03 eV at 0 and 0.00 eV at −1. With self-interaction taken out, the study in r²SCAN traps a hole 1.00 eV from the valence-band top, at a charge of 0. Methods can differ by half an eV or more on such a carrier, even on one structure.", "At a charge of 0 the defect can capture an electron from the conduction-band bottom, which frees 2.53 eV. The atoms then move, by 2.4 amu^½ Å in mass-weighted distance, and give 0.48 eV to phonons, so the emission peaks at 2.05 eV. Of that relaxation, 0.09 eV is the correction for the cell's size, mostly for the ions' polarisation beyond it. The motion and its forces are only those within the cell. By the forces that set off that motion, the phonons' mean energy is 33 meV, and so the Huang–Rhys factor is 14. That makes the band 0.30 eV wide at half its height in the cold, and 0.39 eV at 300 K. The two states' parabolas cross 2.2 eV up, which is the classical barrier to capture without light. Any error in HSE06's gap passes into these energies. Stiff modes rule the phonons' mean energy, so the Huang–Rhys factor is a lower bound. In our one test, HSE06 put the emission of C in GaN 0.6 eV too low.", "That near the valence-band top, and at so high a charge, (+2/+1) may not lie in the gap at all, given the error of the correction for the cell's size.", "The levels on the other sites are only for information, and are from r²SCAN's energies in the first supercell, counted from HSE06's valence-band top. On S3 it costs as much in mid-gap, and has (+2/+1) at 0.17 eV; (+1/0) unsettled at 0.26 eV; (0/−1) at 1.09 eV. On S1 it costs 0.02 eV more in mid-gap, and has (+2/+1) at 0.19 eV; (+1/0) unsettled at 0.24 eV; (0/−1) at 1.10 eV.", "HSE06 often makes so wide a gap too narrow, by a few tenths of an eV or, in the widest, by over 2 eV, so levels may lie further from one edge or both than is given, and one just inside the true gap may be missed.", "Another form of this crystal is 1 meV per atom lower, so this one may be unstable to a distortion that this supercell can't hold."]}, "run_times": {"this_property": ["Our DFT code, r²SCAN single point (12 atoms, 72 k-points): 22 s on 4 vCPUs (Intel Xeon).", "Our DFT code, HSE06 single point (12 atoms, 72 k-points): 31 s on 16 vCPUs (AMD EPYC).", "Our DFT code, r²SCAN single point with band energies (12 atoms, 128 k-points, bands at 4 k-points): 31 s on 4 vCPUs (Intel Xeon).", "Our DFT code, r²SCAN DFPT Γ-point phonons, permittivity and Born charges with their ground state (12 atoms, 98 k-points, further k-points of its own for the field's response): 44 s on 16 vCPUs (AMD EPYC).", "pydefect, finite-size charge corrections, 93 runs: 2 to 4 s each on 4 vCPUs, summing to 3.5 min.", "Its runs, timed or not, include those on the perfect crystal, and the semilocal search for the defect's structures."]}}